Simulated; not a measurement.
{"formula": "Co2FeAl", "space_group": "Fm-3m", "property": "optical response and colour of a metal", "method": {"name": "r²SCAN", "program": "dft", "known_error": "In our tests on 21 metals, its reflectance near 633 nm missed the measured one by 4 percentage points in the median, but by 19 to 28 in copper, TiN and AuAl₂, and in an earlier test by 38 in VN."}, "notes": ["The spectrum is that of independent particles, without local fields or spin–orbit coupling. The free electrons' damping isn't calculated, but taken as 0.1 eV. The transitions between bands are smeared by 0.1 eV, and their lifetimes, which would smooth peaks and dips, are left out.", "A reflectance is a flat surface's at normal incidence, and the colour is that of its mirror reflection in daylight. They and ε are means over polarisations. The film is free-standing and has that mean ε, and the sunlight is AM1.5G. The sphere is far smaller than the wavelength, and a value for a range is a mean over photon energy. The dip is the lowest clear local minimum from 390 to 750 nm, and its place is only rough.", "These are the figures of the magnetic order that is given, and can change much with that order. The plasma energy and colour can be far off if the moments are false.", "The lowest plasmon is taken as the first energy at which ε₁ rises through zero with an ε₂ under 2, or under 5 if that zero is sharp. The strongest peak of energy loss can lie far higher.", "The remaining notes are on the crystal's structure and ground state.", "r²SCAN can give a metal moments that are too large, or that the real one lacks, and can choose the wrong order."], "values": {"unscreened_plasma_energy_of_free_electrons_eV": 5.73, "lowest_plasmon_eV": 1.15, "interband_onset_eV": null, "width_of_clear_window_above_plasmon_eV": 0.0, "reflectance_percent": {"450 nm": 54, "550 nm": 70, "633 nm": 60, "650 nm": 58}, "permittivity_at_633_nm": {"ε1": 23, "ε2": 40}, "dip_in_reflectance": {"wavelength_nm": 430, "reflectance_percent": 52}, "interband_ε2": {"0.5 eV": 4.6, "0.75 eV": 2.1, "1 eV": 2.2, "1.25 eV": 3.6, "1.5 eV": 8.4, "2 eV": 43, "3 eV": 17, "5 eV": 5.9}, "colour_CIELAB": {"L*": 86, "a*": -10, "b*": 9, "C*": 14}, "sunlight_absorbed_by_an_opaque_piece_percent": 42, "daylight_through_a_10_nm_film_percent": 10, "absorption_of_a_small_sphere_in_water_um2_per_um3": {"400 to 700 nm": 12, "700 to 1350 nm": 6.7}, "mean_interband_ε2_from_800_to_2500_nm": 3.6}, "structure": {"cell": {"a": 5.659}, "sites": [["Co", "8c", 0.25, 0.25, 0.25], ["Fe", "4a", 0, 0, 0], ["Al", "4b", 0.5, 0.5, 0.5]], "relaxed_in": "r²SCAN", "starting_structure": "a calculated one from the Materials Project"}, "ground_state": {"method": "r²SCAN", "program": "dft", "energy_above_hull_meV_per_atom": 0, "magnetic_order": "ferromagnetic"}, "notes_on_the_results": {"notes": ["With the transitions between bands, the lowest plasmon lies at 1.15 eV, where the mean ε₁ rises through zero and ε₂, with the free electrons' part, is 4.9. With such a loss a zero counts only if its width is under a fifth of its energy, and this one's is 0.16 eV, which depends on the assumed damping.", "Up to 8 eV, the mean ε₂ of the transitions between bands has a local peak of 48 at 2.1 eV. It is already over 1 at 0.3 eV, the lowest energy that is looked at, so no onset is given. It is over 1 at the plasmon, so no clear window, in which it would stay under 1, opens there.", "Between 0.5 and 5 eV, a small sphere of it in water absorbs with its most prominent peak at 1.10 eV, where its cross-section for each volume is 24 μm² per μm³ and ε is −3.3 + 4.9i. By 5 eV that cross-section has risen further, to 68. The sphere's plasmon needs ε₁ near −3.5 and a small ε₂."]}, "run_times": {"this_property": ["r²SCAN single point with independent-particle optics (4 atoms, 17×17×17 k-mesh, 31 empty bands, spin-polarised): 3.5 min on 4 vCPUs (AMD EPYC)."]}}